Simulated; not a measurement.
{"material": "In(101) on HfO₂(001) (tetragonal zirconia structure)", "family": "metal films on oxides and halides", "design": {"metal": "In(101)", "substrate": "t-HfO2(001)"}, "interface": "In(101) on HfO₂(001) (tetragonal zirconia structure)", "metal_structure": "body-centred tetragonal", "model": "A clean film on a clean face, at 0 K. It is strained to a common cell with at least six of its atoms to a layer, and never to a smaller one or a multiple of that, even where the two lattices match, so it usually meets the face at many different sites. The work of adhesion is the work to part them, or twice the metal's surface energy if that is less. The contact angle follows from it by the Young–Dupré equation.", "method": "r²SCAN+rVV10 with PAW at 450 eV, in the DFT code. The learned potential PET-MAD searched for the face's reconstruction and the film's placing, and DFT relaxed the lowest that it found, with the ceramic's lower half held and the film's outer layers rigid. There is no dipole correction. Each material's crystal and surface energy, and an insulator's band edges, were calculated once beforehand, and aren't among this design's timed runs.", "check_against_measurements": {"summary": "The work of adhesion was compared with published wetting, mostly read at second hand (Harding 1970, Ogino 1973, Li 1992, Gladkikh 2015, and others). Nearly all is of liquid drops, whose works were divided by 0.78, the median ratio of the liquids' measured tensions to the calculated surface energies. On 46 pairs, changes were 0.73 J/m² off, against 0.84 for predicting none, but changes of substrate alone were no better than predicting none, and Fe, Co and Ni on silica came out about 1 J/m² too low. So the least change is supported only for a change of metal. A single contact angle, fitted to all pairs, does better, at 0.60. Pairs that reacted in the laboratory were left out, though some are allowed here, such as Ti on MgO. The angle was not scored, and the height and the barrier are unchecked. Three pairs that were found later, on Y₂O₃ and BaTiO₃, were missed by 0.4 to 0.6 J/m², and leave those figures nearly as they are. Only 16 of the listed crystals were compared, so the rest are unchecked, as are films of Sb, Bi and compounds.", "properties": {"work of adhesion": {"bar": "missed, with an error in a change of 0.73 J/m² where at most 0.45 was allowed, and 73% of signs right where 80% were needed", "least_change_taken_as_resolved": "0.8 J/m²"}}, "failed": {"a work of adhesion's change between two substrates": "an error in a change of 0.68 J/m², against a bar of 0.45 and 0.60 for predicting no change"}}, "known_limit": "The work to part is the strained film's, while the metal's surface energy is the unstrained one. The contact angle, the cap on the work of adhesion and any interface energy therefore mix the two, and may be biased where the strain changes the film's area by over 5%, as it does in this cell. The size of that bias wasn't calculated.", "caution": "Some of these results are doubtful; see the notes after them.", "work_of_adhesion_J_per_m2": 0.43, "work_to_part_J_per_m2": 0.43, "work_to_part_before_sides_relax_J_per_m2": 0.6, "work_to_part_by_PET_MAD_J_per_m2": 0.31, "given_back_as_sides_relax_J_per_m2": {"film": 0.07, "ceramic": 0.1}, "contact_angle_degrees": 100, "metal_surface_energy_J_per_m2": 0.52, "ceramic_surface_energy_mean_of_both_faces_J_per_m2": 1.74, "first_layer_above_highest_ceramic_atom_angstrom": 2.48, "first_layer_to_nearest_ceramic_atom": {"In–O": {"least_angstrom": 2.37, "mean_angstrom": 2.8, "film_atoms": 14, "film_atoms_near_the_least": 8, "near_means_within_angstrom": 0.35}, "In–Hf": {"least_angstrom": 3.19, "mean_angstrom": 3.77, "film_atoms": 14, "film_atoms_near_the_least": 2, "near_means_within_angstrom": 0.35}}, "in_the_top_angstrom_of_a_cell_of_the_bare_face": "1 O and 1 Hf", "area_angstrom2": 140.1, "film_principal_strains": [0.0579, -0.0043], "angle_as_laid_between_film_shortest_in_plane_bond_and_face_shortest_repeat_degrees": 38.7, "k_mesh": [3, 2, 1], "electron_barrier_with_HSE06_edges_eV": 1.32, "ceramic_HSE06_gap_on_its_mesh_eV": 6.36, "barrier_range_over_the_middle_atoms_eV": 0.4, "barrier_definition": "The bulk's HSE06 conduction edge, lined up on the electrostatic potential at the slab's middle atoms, less the slab's r²SCAN+rVV10 Fermi level. The range is the span of those atoms' line-ups. That span is between single sites of a thin, relaxed slab, and isn't the mean's error. In 173 test designs the innermost atoms alone moved the mean by at most about 0.25 eV.", "bulk_HSE06_and_r2SCAN_edges_seconds_on_16_CPUs": 11, "structure_relaxed_by_PET_MAD": {"cell_angstrom": [[3.569, 10.706, 0.0], [-10.706, 7.137, 0.0], [0.0, 0.0, 31.601]], "elements": ["O", "O", "O", "O", "O", "O", "O", "O", "O", "O", "O", "Hf", "Hf", "Hf", "Hf", "Hf", "Hf", "Hf", "Hf", "Hf", "Hf", "Hf", "O", "O", "O", "O", "O", "O", "O", "O", "O", "O", "O", "O", "O", "O", "O", "O", "O", "O", "O", "O", "O", "O", "Hf", "Hf", "Hf", "Hf", "Hf", "Hf", "Hf", "Hf", "Hf", "Hf", "Hf", "O", "O", "O", "O", "O", "O", "O", "O", "O", "O", "O", "O", "O", "O", "O", "O", "O", "O", "O", "O", "O", "O", "Hf", "Hf", "Hf", "Hf", "Hf", "Hf", "Hf", "Hf", "Hf", "Hf", "Hf", "O", "O", "O", "O", "O", "O", "O", "O", "O", "O", "O", "O", "O", "O", "O", "O", "O", "O", "O", "O", "O", "O", "Hf", "Hf", "Hf", "Hf", "Hf", "Hf", "Hf", "Hf", "Hf", "Hf", "Hf", "O", "O", "O", "O", "O", "O", "O", "O", "O", "O", "O", "In", "In", "In", "In", "In", "In", "In", "In", "In", "In", "In", "In", "In", "In", "In", "In", "In", "In", "In", "In", "In", "In", "In", "In", "In", "In", "In", "In", "In", "In", "In", "In", "In", "In", "In", "In", "In", "In", "In", "In", "In", "In", "In", "In", "In", "In", "In", "In", "In", "In", "In", "In", "In", "In", "In", "In"], "positions_angstrom": [[-5.413, 7.14, 5.5], [-5.413, 10.708, 5.5], [-5.413, 14.277, 5.5], [-1.844, 3.571, 5.5], [-1.844, 7.14, 5.5], [-1.844, 10.708, 5.5], [-1.844, 14.277, 5.5], [-8.982, 7.14, 5.5], [-8.982, 10.708, 5.5], [1.724, 7.14, 5.5], [1.724, 10.708, 5.5], [-7.2, 7.139, 6.44], [-7.2, 10.708, 6.44], [-7.2, 14.276, 6.44], [-3.631, 3.571, 6.44], [-3.631, 7.139, 6.44], [-3.631, 10.708, 6.44], [-3.631, 14.276, 6.44], [3.506, 10.708, 6.44], [-0.062, 3.571, 6.44], [-0.062, 7.139, 6.44], [-0.062, 10.708, 6.44], [-7.196, 8.924, 7.374], [-7.196, 12.492, 7.374], [-7.196, 16.061, 7.374], [-3.628, 5.355, 7.374], [-3.628, 8.924, 7.374], [-3.628, 12.492, 7.374], [-7.196, 5.355, 7.374], [-0.059, 1.786, 7.374], [-0.059, 5.355, 7.374], [-0.059, 8.924, 7.374], [-0.059, 12.492, 7.374], [-5.396, 7.139, 8.092], [-5.396, 10.708, 8.092], [-5.396, 14.276, 8.092], [-1.828, 3.57, 8.092], [-1.828, 7.139, 8.092], [-1.828, 10.708, 8.092], [-1.828, 14.276, 8.092], [-8.965, 7.139, 8.092], [-8.965, 10.708, 8.092], [1.741, 7.139, 8.092], [1.741, 10.708, 8.092], [-5.349, 8.923, 9.068], [-5.349, 12.492, 9.068], [-5.349, 16.061, 9.068], [-1.78, 5.355, 9.068], [-1.78, 8.923, 9.068], [-1.78, 12.492, 9.068], [-5.349, 5.355, 9.068], [-8.918, 8.923, 9.068], [-8.918, 12.492, 9.068], [1.788, 8.923, 9.068], [-1.78, 1.786, 9.068], [-7.137, 8.922, 10.091], [-7.137, 12.49, 10.091], [-7.137, 16.059, 10.091], [-3.569, 5.353, 10.091], [-3.569, 8.922, 10.091], [-3.569, 12.49, 10.091], [-7.137, 5.353, 10.091], [0.0, 1.784, 10.091], [0.0, 5.353, 10.091], [-0.0, 8.922, 10.091], [0.0, 12.49, 10.091], [-5.363, 7.135, 10.744], [-5.359, 10.701, 10.725], [-5.361, 14.262, 10.724], [-1.797, 3.566, 10.734], [-1.791, 7.134, 10.736], [-1.793, 10.695, 10.733], [-5.365, 3.565, 10.733], [-8.933, 7.14, 10.747], [-8.934, 10.698, 10.732], [1.776, 7.133, 10.73], [1.776, 10.697, 10.74], [-7.137, 7.107, 11.678], [-7.134, 10.677, 11.657], [-7.132, 14.253, 11.664], [-3.571, 3.552, 11.67], [-3.563, 7.113, 11.671], [-3.567, 10.669, 11.669], [-3.571, 14.257, 11.669], [-10.706, 7.109, 11.682], [-0.0, 3.547, 11.67], [0.006, 7.104, 11.668], [0.0, 10.671, 11.669], [-7.323, 8.902, 12.7], [-7.376, 12.461, 12.674], [-7.283, 16.031, 12.688], [-3.818, 5.34, 12.679], [-3.758, 8.89, 12.701], [-3.724, 12.462, 12.698], [-7.41, 5.333, 12.67], [-0.226, 1.767, 12.698], [-0.238, 5.33, 12.685], [-0.17, 8.888, 12.692], [-0.191, 12.465, 12.69], [-5.62, 7.107, 13.475], [-5.572, 10.692, 13.406], [-5.575, 14.219, 13.416], [-2.038, 3.562, 13.438], [-2.028, 7.11, 13.451], [-1.996, 10.669, 13.426], [-2.012, 14.264, 13.434], [-9.175, 7.13, 13.482], [-9.166, 10.684, 13.439], [1.56, 7.107, 13.433], [1.562, 10.671, 13.442], [-5.556, 8.912, 14.309], [-5.413, 12.458, 14.313], [-5.481, 16.016, 14.282], [-1.833, 5.333, 14.325], [-1.963, 8.897, 14.324], [-1.904, 12.467, 14.28], [-5.389, 5.328, 14.332], [-9.063, 8.914, 14.337], [1.784, 5.328, 14.302], [1.567, 8.887, 14.321], [-1.904, 1.767, 14.284], [-7.31, 8.972, 15.313], [-7.187, 12.456, 15.299], [-7.314, 15.961, 15.288], [-3.635, 5.33, 15.296], [-3.768, 8.974, 15.328], [-3.663, 12.455, 15.325], [-7.26, 5.244, 15.275], [-0.169, 1.83, 15.333], [-0.046, 5.344, 15.314], [-0.198, 8.888, 15.297], [-0.13, 12.482, 15.3], [-3.849, 9.333, 17.741], [-3.136, 12.32, 17.909], [-7.774, 12.783, 18.228], [-10.74, 12.449, 17.721], [-0.163, 12.721, 17.694], [-3.969, 15.317, 17.6], [-7.033, 15.677, 17.619], [-11.808, 15.289, 18.225], [-1.868, 17.392, 18.282], [-5.235, 18.203, 18.326], [-9.369, 17.318, 18.334], [-6.839, 9.865, 18.19], [-11.16, 9.355, 17.814], [-10.12, 22.714, 18.185], [-5.342, 8.084, 20.916], [-6.003, 11.363, 20.783], [-9.486, 12.472, 20.859], [-12.733, 13.708, 20.834], [-3.548, 13.348, 20.765], [-6.834, 14.537, 20.798], [-10.142, 15.747, 20.87], [-2.694, 9.923, 20.785], [-4.308, 16.569, 20.814], [-7.54, 17.872, 20.785], [-10.996, 19.094, 20.809], [-5.077, 20.011, 20.87], [-8.457, 21.141, 20.793], [-1.063, 15.302, 20.813], [-4.078, 6.486, 23.402], [-4.843, 9.8, 23.402], [-8.157, 11.074, 23.402], [-11.47, 12.349, 23.402], [-2.294, 11.839, 23.402], [-5.608, 13.114, 23.402], [-8.922, 14.388, 23.402], [-12.235, 15.663, 23.402], [-3.059, 15.153, 23.402], [-6.372, 16.427, 23.402], [-9.686, 17.702, 23.402], [-3.824, 18.466, 23.402], [-7.137, 19.741, 23.402], [-10.451, 21.016, 23.402], [-3.616, 8.419, 26.101], [-4.38, 11.733, 26.101], [-7.694, 13.007, 26.101], [-11.008, 14.282, 26.101], [-1.831, 13.772, 26.101], [-5.145, 15.046, 26.101], [-8.459, 16.321, 26.101], [-11.772, 17.595, 26.101], [-2.596, 17.086, 26.101], [-5.91, 18.36, 26.101], [-9.224, 19.635, 26.101], [-6.929, 9.694, 26.101], [-10.243, 10.968, 26.101], [-9.988, 22.948, 26.101]]}, "structure_relaxed_by_DFT": {"cell_angstrom": [[3.569, 10.706, 0.0], [-10.706, 7.137, 0.0], [0.0, 0.0, 31.601]], "elements": ["O", "O", "O", "O", "O", "O", "O", "O", "O", "O", "O", "Hf", "Hf", "Hf", "Hf", "Hf", "Hf", "Hf", "Hf", "Hf", "Hf", "Hf", "O", "O", "O", "O", "O", "O", "O", "O", "O", "O", "O", "O", "O", "O", "O", "O", "O", "O", "O", "O", "O", "O", "Hf", "Hf", "Hf", "Hf", "Hf", "Hf", "Hf", "Hf", "Hf", "Hf", "Hf", "O", "O", "O", "O", "O", "O", "O", "O", "O", "O", "O", "O", "O", "O", "O", "O", "O", "O", "O", "O", "O", "O", "Hf", "Hf", "Hf", "Hf", "Hf", "Hf", "Hf", "Hf", "Hf", "Hf", "Hf", "O", "O", "O", "O", "O", "O", "O", "O", "O", "O", "O", "O", "O", "O", "O", "O", "O", "O", "O", "O", "O", "O", "Hf", "Hf", "Hf", "Hf", "Hf", "Hf", "Hf", "Hf", "Hf", "Hf", "Hf", "O", "O", "O", "O", "O", "O", "O", "O", "O", "O", "O", "In", "In", "In", "In", "In", "In", "In", "In", "In", "In", "In", "In", "In", "In", "In", "In", "In", "In", "In", "In", "In", "In", "In", "In", "In", "In", "In", "In", "In", "In", "In", "In", "In", "In", "In", "In", "In", "In", "In", "In", "In", "In", "In", "In", "In", "In", "In", "In", "In", "In", "In", "In", "In", "In", "In", "In"], "positions_angstrom": [[-5.413, 7.14, 5.5], [-5.413, 10.708, 5.5], [-5.413, 14.277, 5.5], [-1.844, 3.571, 5.5], [-1.844, 7.14, 5.5], [-1.844, 10.708, 5.5], [-1.844, 14.277, 5.5], [-8.982, 7.14, 5.5], [-8.982, 10.708, 5.5], [1.724, 7.14, 5.5], [1.724, 10.708, 5.5], [-7.2, 7.139, 6.44], [-7.2, 10.708, 6.44], [-7.2, 14.276, 6.44], [-3.631, 3.571, 6.44], [-3.631, 7.139, 6.44], [-3.631, 10.708, 6.44], [-3.631, 14.276, 6.44], [3.506, 10.708, 6.44], [-0.062, 3.571, 6.44], [-0.062, 7.139, 6.44], [-0.062, 10.708, 6.44], [-7.196, 8.924, 7.374], [-7.196, 12.492, 7.374], [-7.196, 16.061, 7.374], [-3.628, 5.355, 7.374], [-3.628, 8.924, 7.374], [-3.628, 12.492, 7.374], [-7.196, 5.355, 7.374], [-0.059, 1.786, 7.374], [-0.059, 5.355, 7.374], [-0.059, 8.924, 7.374], [-0.059, 12.492, 7.374], [-5.396, 7.139, 8.092], [-5.396, 10.708, 8.092], [-5.396, 14.276, 8.092], [-1.828, 3.57, 8.092], [-1.828, 7.139, 8.092], [-1.828, 10.708, 8.092], [-1.828, 14.276, 8.092], [-8.965, 7.139, 8.092], [-8.965, 10.708, 8.092], [1.741, 7.139, 8.092], [1.741, 10.708, 8.092], [-5.349, 8.923, 9.068], [-5.349, 12.492, 9.068], [-5.349, 16.061, 9.068], [-1.78, 5.355, 9.068], [-1.78, 8.923, 9.068], [-1.78, 12.492, 9.068], [-5.349, 5.355, 9.068], [-8.918, 8.923, 9.068], [-8.918, 12.492, 9.068], [1.788, 8.923, 9.068], [-1.78, 1.786, 9.068], [-7.137, 8.922, 10.091], [-7.137, 12.49, 10.091], [-7.137, 16.059, 10.091], [-3.569, 5.353, 10.091], [-3.569, 8.922, 10.091], [-3.569, 12.49, 10.091], [-7.137, 5.353, 10.091], [0.0, 1.784, 10.091], [0.0, 5.353, 10.091], [0.0, 8.922, 10.091], [0.0, 12.49, 10.091], [-5.348, 7.109, 10.721], [-5.348, 10.711, 10.699], [-5.357, 14.269, 10.712], [-1.783, 3.561, 10.702], [-1.781, 7.124, 10.709], [-1.789, 10.702, 10.716], [-5.357, 3.585, 10.704], [-8.918, 7.151, 10.708], [-8.922, 10.675, 10.721], [1.792, 7.136, 10.704], [1.783, 10.704, 10.718], [-7.134, 7.118, 11.699], [-7.126, 10.66, 11.688], [-7.129, 14.276, 11.716], [-3.57, 3.574, 11.695], [-3.556, 7.119, 11.694], [-3.574, 10.702, 11.707], [-3.569, 14.308, 11.695], [-10.696, 7.114, 11.692], [-0.003, 3.486, 11.708], [0.017, 7.098, 11.69], [-0.0, 10.687, 11.7], [-6.951, 8.891, 12.629], [-7.224, 12.453, 12.661], [-7.225, 16.068, 12.653], [-3.589, 5.352, 12.69], [-3.584, 8.897, 12.655], [-3.555, 12.518, 12.668], [-7.33, 5.362, 12.65], [-0.107, 1.726, 12.696], [-0.02, 5.294, 12.658], [-0.058, 8.893, 12.651], [-0.05, 12.489, 12.655], [-5.369, 7.071, 13.469], [-5.32, 10.736, 13.369], [-5.453, 14.264, 13.402], [-1.834, 3.547, 13.347], [-1.788, 7.103, 13.39], [-1.827, 10.704, 13.396], [-1.791, 14.318, 13.371], [-8.965, 7.174, 13.42], [-8.953, 10.58, 13.412], [1.713, 7.093, 13.366], [1.641, 10.676, 13.437], [-5.426, 8.923, 14.284], [-5.376, 12.502, 14.326], [-5.295, 16.08, 14.376], [-1.654, 5.313, 14.281], [-1.808, 8.902, 14.292], [-1.904, 12.514, 14.27], [-5.162, 5.337, 14.42], [-9.082, 8.836, 14.504], [1.86, 5.272, 14.244], [1.702, 8.873, 14.312], [-1.946, 1.775, 14.295], [-7.175, 9.105, 15.207], [-7.141, 12.427, 15.268], [-7.214, 15.864, 15.191], [-3.36, 5.233, 15.306], [-3.593, 8.973, 15.235], [-3.623, 12.5, 15.283], [-7.019, 5.075, 15.176], [-0.234, 1.898, 15.297], [0.099, 5.276, 15.261], [-0.07, 8.845, 15.259], [-0.149, 12.553, 15.27], [-3.712, 9.194, 17.642], [-2.669, 12.056, 18.193], [-7.632, 12.591, 18.02], [-10.607, 12.247, 17.727], [0.252, 12.738, 17.751], [-3.822, 14.847, 17.423], [-6.816, 15.397, 17.476], [-11.789, 14.967, 18.028], [-2.029, 17.34, 17.832], [-5.077, 17.957, 17.239], [-9.093, 17.206, 18.014], [-6.723, 9.711, 17.802], [-10.825, 9.307, 17.88], [-10.148, 22.827, 17.984], [-5.512, 8.024, 20.556], [-6.162, 11.344, 20.533], [-9.562, 12.506, 20.631], [-13.015, 13.823, 20.615], [-3.972, 13.596, 20.51], [-7.134, 14.66, 20.542], [-10.354, 15.948, 20.555], [-2.957, 9.968, 20.611], [-4.698, 16.75, 20.221], [-7.668, 18.103, 20.534], [-11.226, 19.195, 20.657], [-5.082, 19.968, 20.372], [-8.653, 21.28, 20.544], [-1.414, 15.376, 20.439], [-4.234, 6.646, 23.1], [-4.998, 9.96, 23.1], [-8.312, 11.234, 23.1], [-11.626, 12.509, 23.1], [-2.449, 11.999, 23.1], [-5.763, 13.274, 23.1], [-9.077, 14.548, 23.1], [-12.39, 15.823, 23.1], [-3.214, 15.313, 23.1], [-6.528, 16.587, 23.1], [-9.841, 17.862, 23.1], [-3.979, 18.626, 23.1], [-7.292, 19.901, 23.1], [-10.606, 21.176, 23.1], [-3.771, 8.579, 25.8], [-4.536, 11.893, 25.8], [-7.849, 13.167, 25.8], [-11.163, 14.442, 25.8], [-1.986, 13.932, 25.8], [-5.3, 15.206, 25.8], [-8.614, 16.481, 25.8], [-11.928, 17.755, 25.8], [-2.751, 17.246, 25.8], [-6.065, 18.52, 25.8], [-9.379, 19.795, 25.8], [-7.084, 9.854, 25.8], [-10.398, 11.128, 25.8], [-10.143, 23.108, 25.8]]}, "notes_on_the_results": {"warnings": ["The first layer's atoms have moved sideways against one another by 1.3 Å in rms, so that layer has turned or rearranged under the rest of the film, and the results are for that structure. In PET-MAD this placing takes 0.31 J/m² to part, against a median of 0.29 for all 16."]}, "run_times": ["search of a film's placings with PET-MAD (188 atoms): 286 s on 16 vCPUs (Intel Xeon).", "r²SCAN+rVV10 relaxation of a slab, 5 runs (56 to 188 atoms): 51 to 3,697 s each on 16 vCPUs (AMD EPYC, Intel Xeon).", "r²SCAN+rVV10 levels of a slab (188 atoms): 254 s on 16 vCPUs (AMD EPYC)."]}